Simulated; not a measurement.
{"formula": "V2P3O10", "space_group": "P2_1/m", "property": "refractive index and optical absorption", "method": {"name": "r²SCAN+U by independent particles, moved to HSE06's gap, without excitons, local fields, phonons or spin–orbit coupling", "program": "dft", "known_error": "We have no test on magnets, and in our tests on 54 other crystals with direct gaps over 1.2 eV, it missed the refractive index measured below the gap by 3% on average."}, "notes": ["In a magnet one shift for all transitions is crude, and those within an ion's own shell, which colour many such crystals, are missing.", "HSE06 can hold up moments and open a false gap in a compound that is really a metal, as many with one d electron or a mixed valence are.", "The onsets share the error of HSE06's gap. In our tests on seven magnetic oxides of Ti or V, HSE06's gap was 0.9 to 2.2 eV wider than the measured one.", "Coordinates of k are in the reciprocal axes of the conventional cell.", "The remaining notes are on the crystal's structure and ground state.", "In our tests on oxides, the gap in r²SCAN with a U missed measured ones by 0.5 eV on average, and was about as often too wide as too narrow.", "r²SCAN+U can choose the wrong magnetic order, or give one to a crystal that really has none."], "structure": {"cell": {"a": 4.748, "b": 8.324, "c": 8.94, "beta": 98.43}, "sites": [["V", "4f", 0.0391, 0.0777, 0.3356], ["P", "2e", 0.3293, 0.25, 0.8136], ["P", "2e", 0.4628, 0.25, 0.1483], ["P", "2e", 0.606, 0.25, 0.5447], ["O", "2e", 0.299, 0.25, 0.4614], ["O", "2e", 0.5099, 0.25, 0.9748], ["O", "2e", 0.5917, 0.25, 0.7188], ["O", "2e", 0.7781, 0.25, 0.2277], ["O", "4f", 0.1664, 0.0981, 0.7841], ["O", "4f", 0.2334, 0.5976, 0.4876], ["O", "4f", 0.3142, 0.0972, 0.1811]], "relaxed_in": "r²SCAN+U (U = 1 eV on V)", "starting_structure": "a calculated one from the Materials Project"}, "values": {"refractive_index_at_long_wavelengths": 1.94, "electronic_permittivity": 3.85, "refractive_index_at_589_nm": 1.57, "refractive_index_at_589_nm_by_polarisation": {"along b": 1.37, "along a": 1.63, "perpendicular to the ab plane": 1.72}, "birefringence_at_long_wavelengths": 0.681, "birefringence_at_589_nm": 0.358, "abbe_number": null, "onset_of_direct_absorption_at_1_per_μm_eV": 1.65, "onset_above_band_gap_eV": 0.02, "onset_of_direct_absorption_at_10_per_μm_eV": 1.69, "direct_absorption_at_589_nm_per_μm": 22, "efficiency_of_an_ideal_solar_cell_0.5_μm_thick_by_direct_absorption_percent": 16.4}, "ground_state": {"method": "r²SCAN+U", "program": "dft", "energy_above_hull_meV_per_atom": 17, "magnetic_order": "antiferromagnetic"}, "notes_on_the_results": {"notes": ["Every transition is moved up by 0.72 eV, which makes the least direct gap 1.65 eV, as in HSE06. That is also its band gap, to within 0.02 eV.", "The transition across r²SCAN+U's least direct gap, at the zone-boundary point k = (0.5, 0.5, −0.5), is weak: its Kane energy 2|p|²/m is 0.21 eV, as a mean over polarisations. No transition at that point up to 3.0 eV higher has a mean Kane energy of 1 eV. But absorption is strong just above that gap, so the transition across the least direct gap doesn't describe the edge.", "Some polarisation reaches 1 per μm at 1.65 eV, but from 2.20 to 3.87 eV none does, and only at 4.18 eV do they all. The first polarisation lies along b and the last at 40° from a, 90° apart. In between, the strongest absorption falls back to 0.00 per μm, at 2.52 eV.", "Up to 9 eV, the mean ε₂, smoothed, has peaks of 6.7 at 1.8 eV and 0.40 at 4.3 eV.", "Light of 589 nm lies above the direct gap, so the index there is the real part of a complex one, which we haven't tested and which can change fast with the wavelength. The mean index doesn't rise from 656 nm to 486, where it is 1.82 and 1.27, so it has no Abbe number.", "The mean indices, the absorption, its onsets and the efficiency are from n and k averaged over the three principal polarisations, whose permittivities are the eigenvalues of the complex tensor. The electronic permittivity is the mean of those eigenvalues in the static limit, and so needn't be the mean index squared. At 589 nm the three polarisations have indices of 1.37, 1.63 and 1.72, and coefficients 4πk/λ of 61, 3.1 and 0.09 per μm. The onsets that are given for single polarisations are for linear ones, which needn't be these. Where the polarisations differ much, a real film or powder can be far from their mean, depending on its grains' size and orientation. Strong transitions at lower photon energies push at least one polarisation's ε₁ near or below zero there. Local fields and those transitions' lifetimes would move and weaken that resonance, so the values at this wavelength are only rough.", "Sunlight (AM1.5G) offers 24.6 mA/cm² above the band gap of 1.63 eV, of which a film 500 nm thick on a mirror, with no reflection at its front, absorbs 13.6. With only the radiative loss of a perfect absorber with that gap, a film's efficiency would be 16.4%.", "At photon energies where a polarisation has a negative ε₁ and an ε₂ under 0.05, it reflects light and hardly absorbs it, so its k counts as zero in the absorption, the onsets and the efficiency. That holds for a uniform film, and for these smeared lines, which have no far tails. Lines with tails could absorb much of that light, and so could a film of very fine grains, unless all three ε₁ are negative. Counting that k would raise the efficiency from 16.4 to 22.3%."]}, "run_times": {"this_property": ["HSE06 single point with band energies (30 atoms, 24 k-points, bands at 5 k-points, spin-polarised): 2.3 min on 16 vCPUs (AMD EPYC).", "r²SCAN+U single point with independent-particle optics, 2 runs (30 atoms, 120 k-points, spin-polarised): 2.3 min (1 k-point for the optics, 58 empty bands) and 86 min (100 empty bands) on 16 vCPUs (AMD EPYC).", "Together these used 24 vCPU-hours."]}}